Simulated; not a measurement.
{"formula": "Ba3SrMg2Te2O12", "space_group": "R3m", "property": "large polarons", "method": {"name": "r²SCAN, by Fröhlich's model and Feynman's solution of it, from the band masses, the Born charges and the vibrations at Γ", "program": "dft", "known_error": "In our tests on six simple semiconductors and halides, the electrons' coupling lay within 20% of the value that follows from measurements in five (listed by Devreese, arXiv:cond-mat/0004497) and was half of it in CuCl (whose measured phonon we took from memory), and holes, edges of d or f bands and compounds of Pb, Bi or Po weren't tested."}, "notes": ["Spin–orbit coupling is left out. Where an edge is made of the levels of Te, other than s levels, it can change that carrier's mass severalfold, and the other values change with the mass.", "Masses are in electron masses, at the polar phonons' energy from each band edge, and α is the Fröhlich coupling. The model leaves out short-range forces, which can trap a carrier whatever its α.", "The remaining notes are on the crystal's structure and ground state.", "The gap in r²SCAN is typically 20 to 30% too narrow, by our tests."], "values": {"electron_frohlich_coupling": 2.04, "electron_polaron_binding_meV": 120, "electron_polaron_mass_m_e": 0.57, "hole_frohlich_coupling": 4.75, "hole_polaron_binding_meV": 292, "hole_polaron_mass_m_e": null, "mean_longitudinal_polar_phonon_meV": 57}, "structure": {"cell": {"a": 5.719, "c": 27.992}, "sites": [["Ba", "3a", 0, 0, 0], ["Ba", "3a", 0, 0, 0.2495], ["Ba", "3a", 0, 0, 0.4992], ["Sr", "3a", 0, 0, 0.7498], ["Mg", "3a", 0, 0, 0.1242], ["Mg", "3a", 0, 0, 0.6251], ["Te", "3a", 0, 0, 0.3753], ["Te", "3a", 0, 0, 0.8739], ["O", "9b", 0.1579, 0.8421, 0.8335], ["O", "9b", 0.1608, 0.8392, 0.336], ["O", "9b", 0.1739, 0.8261, 0.0815], ["O", "9b", 0.1741, 0.8259, 0.5807]], "relaxed_in": "r²SCAN", "starting_structure": "a calculated one from the Materials Project"}, "ground_state": {"method": "r²SCAN", "program": "dft", "energy_above_hull_meV_per_atom": 5, "magnetic_order": "none"}, "notes_on_the_results": {"notes": ["ε∞ is 3.68 and ε₀ is 15.7, and 1/ε∞ − 1/ε₀, as a mean over directions, is 0.208. The longitudinal polar modes that screen most lie between 22 and 90 meV. One mean stands for them only roughly.", "Electrons: the conductivity mass is 0.39, and α uses ⟨√m⟩² = 0.38. Summed over the polar modes, α is 2.04, and with a mean phonon of 57 meV the length √(ħ/2mω) is 13.2 Å. The polaron is bound by 120 meV, and its mass is 0.57.", "Holes: the conductivity mass is 2.1, and α uses ⟨√m⟩² = 2.1, over 3 bands. Summed over the polar modes, α is 4.75, and with a mean phonon of 57 meV the length √(ħ/2mω) is 5.7 Å. The polaron is bound by 292 meV, and its mass is 7.5. The bands' mixing, which is left out, would make the polaron heavier. By direction and band, the masses run from about 0.87 to 20 or more, so one mass stands for them only roughly. So heavy a carrier, with so short a length, may really be a small polaron, which this model doesn't describe. The band is no ellipsoid, and by a rough estimate its warping could change the polaron's mass by over a fifth. So the polaron's mass counts as no value.", "Each band within 0.12 eV of an edge is calculated out to 0.4 Å⁻¹ from it, and interpolated smoothly between the calculated directions. The conductivity mass is from the carriers' mean squared speed in those bands, by Boltzmann's weights. Their kT is set to two fifths of the phonons' energy, so that a parabolic band's current would be carried at that energy.", "For the coupling and the range of masses, a band is taken as a parabola in each direction, which understates α and the polaron's mass where it flattens further out. Where it doesn't reach the phonons' energy, the parabola is fitted where it comes nearest to that, and is rough. In the coupling, a split-off band counts by its Boltzmann factor at 300 K, or is left out if it's over 0.04 eV away and flat in some direction. A polaron's mass is the conductivity mass times the factor that Feynman's whole solution gives for the ellipsoid that best fits its band."]}, "run_times": {"this_property": ["r²SCAN DFPT Γ-point phonons, permittivity and Born charges with their ground state (20 atoms, 32 k-points, further k-points of its own for the field's response): 37 s on 16 vCPUs (AMD EPYC).", "r²SCAN single point with band energies (20 atoms, 32 k-points, bands at 56 k-points): 12 s on 16 vCPUs (AMD EPYC).", "r²SCAN single point with band energies, 3 runs (20 atoms, 32 k-points): from 14 s (bands at 11 k-points) to 16 s (bands at 6 k-points) on 4 vCPUs (AMD EPYC), summing to 44 s.", "Together these used 16 vCPU-minutes."]}}